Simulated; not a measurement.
{"series": "added X (17.8 per nm², or 3/2 for each (1×1) cell of the unreconstructed face), on bare Au(100)", "what_changes": "the halogen X", "about": "These values are gathered from the members' own records, and the series may have further members that aren't given here. A pair of members is compared in the methods that have both. The methods disagree on it if two put it in opposite orders, each by more than any stated margin, and it's otherwise too close to tell if one is within that margin. Signs are counted likewise. A percentage is null where the mean size is within the margin. Agreement between methods doesn't show that they're right.", "quantities": [{"quantity": "the mean energy of 1/2 X₂(g) → X(surface), in eV", "methods_and_checks": ["r²SCAN+rVV10, on the lowest structures that a search on learned potentials and DFT's relaxations found. A mean or a change counts from the starting surface. RPBE and rev-vdW-DF2 are single points on the r²SCAN+rVV10 structures and lattice, and of those only rev-vdW-DF2 has dispersion. The cell keeps the untreated lattice, so a modified layer can be strained. Energies have no zero-point, thermal or spin–orbit terms, and none is a barrier. Against measurements, r²SCAN+rVV10 overbound atoms on metals by a mean 12% of their bonds (28% for halogens), where RPBE erred by 5%, and its shifts of levels were off by 38%. Both missed our marks."], "members": [{"member": "F", "note": "Back bonds broken in the cell: 36. Added atoms that lie beneath a neighbour: 4. Atoms other than H, N, O, S and halogens that lie over 1.2 Å from the starting places that they best match: 6 Au (up to 2.2 Å; 6 lifted by over 1.5 Å, and at most 1.9).", "r²SCAN+rVV10": -1.85, "RPBE": -1.36, "rev-vdW-DF2": -1.63}, {"member": "Cl", "note": "Back bonds broken in the cell: 54. Added atoms that lie beneath a neighbour: 7. Atoms other than H, N, O, S and halogens that lie over 1.2 Å from the starting places that they best match: 9 Au (up to 5.5 Å; 7 lifted by over 1.5 Å, and at most 5.1). With so many moved, another matching of the atoms could give far fewer broken and new bonds. New bonds among the surface's own atoms: 1 Au–Au.", "r²SCAN+rVV10": -0.84, "RPBE": -0.41, "rev-vdW-DF2": -0.7}, {"member": "Br", "note": "Back bonds broken in the cell: 47. Added atoms that lie beneath a neighbour: 9. Atoms other than H, N, O, S and halogens that lie over 1.2 Å from the starting places that they best match: 7 Au (up to 6.8 Å; 7 lifted by over 1.5 Å, and at most 6.4). New bonds among the surface's own atoms: 1 Au–Au.", "r²SCAN+rVV10": -0.75, "RPBE": -0.31, "rev-vdW-DF2": -0.63}], "agreement": {"margin": 0.03, "all methods": {"on_each_member's_sign": {"agree": 3, "disagree": 0}, "on_each_pair's_order": {"agree": 3, "disagree": 0}}, "RPBE against r²SCAN+rVV10": {"on_each_member's_sign": {"agree": 3, "disagree": 0}, "on_each_pair's_order": {"agree": 3, "disagree": 0}, "mean_difference": 0.453, "mean_absolute_difference_as_percent_of_the_mean_size": 39.5, "mean_absolute_difference_in_changes_between_members_as_percent_of_their_mean_size": 5.5}, "rev-vdW-DF2 against r²SCAN+rVV10": {"on_each_member's_sign": {"agree": 3, "disagree": 0}, "on_each_pair's_order": {"agree": 3, "disagree": 0}, "mean_difference": 0.16, "mean_absolute_difference_as_percent_of_the_mean_size": 14.0, "mean_absolute_difference_in_changes_between_members_as_percent_of_their_mean_size": 9.1}}}, {"quantity": "the change of the work function, in eV", "methods_and_checks": ["r²SCAN+rVV10, on the lowest structures that a search on learned potentials and DFT's relaxations found. A mean or a change counts from the starting surface. RPBE and rev-vdW-DF2 are single points on the r²SCAN+rVV10 structures and lattice, and of those only rev-vdW-DF2 has dispersion. The cell keeps the untreated lattice, so a modified layer can be strained. Energies have no zero-point, thermal or spin–orbit terms, and none is a barrier. Against measurements, r²SCAN+rVV10 overbound atoms on metals by a mean 12% of their bonds (28% for halogens), where RPBE erred by 5%, and its shifts of levels were off by 38%. Both missed our marks. A rebuilt layer's shift of levels depends on the structure that its search ended in, which all the methods share. In 76 such layers a second search moved it by a mean 22% (0.24 eV) in r²SCAN+rVV10, and by up to 2 eV, with a change of sign. It moved 78 plain overlayers' shifts by a mean 4%, and seven of those by 0.05 to 0.5 eV."], "members": [{"member": "F", "r²SCAN+rVV10": 2.8, "RPBE": 2.73, "rev-vdW-DF2": 2.65}, {"member": "Cl", "RPBE": 1.45, "rev-vdW-DF2": 1.27}, {"member": "Br", "r²SCAN+rVV10": 0.96, "RPBE": 0.93, "rev-vdW-DF2": 0.74}]}, {"quantity": "the energy to take off AuX(g), in eV", "methods_and_checks": ["r²SCAN+rVV10. Each value is one local removal from the lowest structure that a search found, with ligands from within 5 Å. What stays behind was only relaxed, so a value is an upper bound, and can jump by several eV between members with the atom that was within reach and how well its hole heals. All the methods share those structures, so their agreement doesn't make such a jump a trend in etching. None has been checked against a measurement. RPBE and rev-vdW-DF2 are single points on the r²SCAN+rVV10 structures and lattice, and of those only rev-vdW-DF2 has dispersion. The cell keeps the untreated lattice, so a modified layer can be strained. Energies have no zero-point, thermal or spin–orbit terms, and none is a barrier."], "members": [{"member": "F", "note": "Bonds cut: 8 Au–Au and 1 Au–F. It had none of its 1 ligand, and took 1 from other atoms.", "r²SCAN+rVV10": 3.08, "RPBE": 1.49, "rev-vdW-DF2": 2.55}, {"member": "Cl", "note": "Bonds cut: 3 Au–Cl. It had 1 of its 1 ligand already.", "RPBE": 1.29, "rev-vdW-DF2": 2.2}, {"member": "Br", "note": "Bonds cut: 3 Au–Br. It had 1 of its 1 ligand already.", "r²SCAN+rVV10": 2.51, "RPBE": 1.17, "rev-vdW-DF2": 2.09}]}, {"quantity": "the energy to take off AuX₃(g), in eV", "methods_and_checks": ["r²SCAN+rVV10. Each value is one local removal from the lowest structure that a search found, with ligands from within 5 Å. What stays behind was only relaxed, so a value is an upper bound, and can jump by several eV between members with the atom that was within reach and how well its hole heals. All the methods share those structures, so their agreement doesn't make such a jump a trend in etching. None has been checked against a measurement. RPBE and rev-vdW-DF2 are single points on the r²SCAN+rVV10 structures and lattice, and of those only rev-vdW-DF2 has dispersion. The cell keeps the untreated lattice, so a modified layer can be strained. Energies have no zero-point, thermal or spin–orbit terms, and none is a barrier."], "members": [{"member": "F", "note": "Bonds cut: 5 Au–F. It had 3 of its 3 ligands, but by the net change it left 2 of those behind, and took 2 from other atoms.", "r²SCAN+rVV10": 2.78, "RPBE": 0.55, "rev-vdW-DF2": 2.09}, {"member": "Cl", "note": "Bonds cut: 1 Au–Au and 3 Au–Cl. It had 2 of its 3 ligands, and took 1 from other atoms.", "RPBE": 0.24, "rev-vdW-DF2": 1.8}, {"member": "Br", "note": "Bonds cut: 3 Au–Br. It had 3 of its 3 ligands, but by the net change it left 1 of those behind, and took 1 from other atoms.", "r²SCAN+rVV10": 1.95, "RPBE": 0.9, "rev-vdW-DF2": 1.73}]}, {"quantity": "the energy to take off AuX₂(g), in eV", "methods_and_checks": ["r²SCAN+rVV10. Each value is one local removal from the lowest structure that a search found, with ligands from within 5 Å. What stays behind was only relaxed, so a value is an upper bound, and can jump by several eV between members with the atom that was within reach and how well its hole heals. All the methods share those structures, so their agreement doesn't make such a jump a trend in etching. None has been checked against a measurement. RPBE and rev-vdW-DF2 are single points on the r²SCAN+rVV10 structures and lattice, and of those only rev-vdW-DF2 has dispersion. The cell keeps the untreated lattice, so a modified layer can be strained. Energies have no zero-point, thermal or spin–orbit terms, and none is a barrier."], "members": [{"member": "Cl", "note": "Bonds cut: 2 Au–Cl. It had 2 of its 2 ligands already. Its own record lists a doubt.", "RPBE": 0.4, "rev-vdW-DF2": 1.44}, {"member": "Br", "note": "Bonds cut: 2 Au–Br. It had 2 of its 2 ligands already.", "r²SCAN+rVV10": 1.64, "RPBE": 0.33, "rev-vdW-DF2": 1.29}]}]}